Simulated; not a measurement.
{"series": "Defects between the atoms in rutile GeO2, at a charge of +3, as scatterers of heat", "what_changes": "the guest", "about": "These values are gathered from the members' own records, and the series may have further members that aren't given here. A pair of members is compared in the methods that have both. The methods disagree on it if two put it in opposite orders, each by more than any stated margin, and it's otherwise too close to tell if one is within that margin. Signs are counted likewise. A percentage is null where the mean size is within the margin. Agreement between methods doesn't show that they're right.", "quantities": [{"quantity": "the thermal resistivity that 1e20 defects per cm³ add at 300 K, in m K/kW", "methods_and_checks": ["Each value is from VASP's force constants in that method, our T-matrix for one defect, and phono3py's Boltzmann equation, with our own sum over the three lowest branches. HSE06 and PBEsol take part of their force constants from r²SCAN, so the three aren't independent. Scattering by free carriers is left out, and for dopants that give them the measured added resistivity is typically four times r²SCAN's. For other impurities r²SCAN's is typically off by a factor of 1.6, either way. Both missed our pass mark of 1.5. Defects nearly always lower the conductivity, so the tally of signs says little here."], "members": [{"member": "B", "r²SCAN": 8.46, "HSE06": 7.81, "PBEsol": 8.47}, {"member": "Al", "r²SCAN": 13.9, "HSE06": 13.3, "PBEsol": 14.3}], "agreement": {"all methods": {"on_each_member's_sign": {"agree": 2, "disagree": 0}, "on_each_pair's_order": {"agree": 1, "disagree": 0}}, "HSE06 against r²SCAN": {"on_each_member's_sign": {"agree": 2, "disagree": 0}, "on_each_pair's_order": {"agree": 1, "disagree": 0}, "mean_difference": -0.625, "mean_absolute_difference_as_percent_of_the_mean_size": 5.6, "mean_absolute_difference_in_changes_between_members_as_percent_of_their_mean_size": 0.9}, "PBEsol against r²SCAN": {"on_each_member's_sign": {"agree": 2, "disagree": 0}, "on_each_pair's_order": {"agree": 1, "disagree": 0}, "mean_difference": 0.205, "mean_absolute_difference_as_percent_of_the_mean_size": 1.8, "mean_absolute_difference_in_changes_between_members_as_percent_of_their_mean_size": 7.2}}}, {"quantity": "the fall in the conductivity, as a mean over directions, at 300 K with 1e20 defects per cm³, in per cent", "methods_and_checks": ["Each value is from VASP's force constants in that method, our T-matrix for one defect, and phono3py's Boltzmann equation, with our own sum over the three lowest branches. HSE06 and PBEsol take part of their force constants from r²SCAN, so the three aren't independent. Scattering by free carriers is left out, and for dopants that give them the measured added resistivity is typically four times r²SCAN's. For other impurities r²SCAN's is typically off by a factor of 1.6, either way. Both missed our pass mark of 1.5. Defects nearly always lower the conductivity, so the tally of signs says little here."], "members": [{"member": "B", "r²SCAN": 31.0, "HSE06": 28.8, "PBEsol": 27.5}, {"member": "Al", "r²SCAN": 42.5, "HSE06": 40.8, "PBEsol": 39.0}], "agreement": {"margin": 1.0, "all methods": {"on_each_member's_sign": {"agree": 2, "disagree": 0}, "on_each_pair's_order": {"agree": 1, "disagree": 0}}, "HSE06 against r²SCAN": {"on_each_member's_sign": {"agree": 2, "disagree": 0}, "on_each_pair's_order": {"agree": 1, "disagree": 0}, "mean_difference": -1.95, "mean_absolute_difference_as_percent_of_the_mean_size": 5.3, "mean_absolute_difference_in_changes_between_members_as_percent_of_their_mean_size": 4.3}, "PBEsol against r²SCAN": {"on_each_member's_sign": {"agree": 2, "disagree": 0}, "on_each_pair's_order": {"agree": 1, "disagree": 0}, "mean_difference": -3.5, "mean_absolute_difference_as_percent_of_the_mean_size": 9.5, "mean_absolute_difference_in_changes_between_members_as_percent_of_their_mean_size": 0.0}}}]}